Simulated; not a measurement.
{"formula": "Sr4LaMn5O13", "space_group": "Pm", "property": "spontaneous polarisation and its reversal", "method": {"name": "r²SCAN+U (U = 1.7 eV on Mn), with a search for a non-polar structure from which the Berry phase could be followed, at 0 K", "program": "The DFT code, with our own scripts for that search", "known_error": "The search can miss a real ferroelectric, as in our tests it did NaNO₂, which reverses by turning its groups."}, "notes": ["The remaining notes are on the crystal's structure and ground state.", "In our tests on oxides, the gap in r²SCAN with a U missed measured ones by 0.5 eV on average, and was about as often too wide as too narrow.", "r²SCAN+U can choose the wrong magnetic order, or give one to a crystal that really has none."], "structure": {"cell": {"a": 8.758, "b": 3.819, "c": 8.625, "beta": 88.79}, "sites": [["Sr", "1a", 0, 0, 0], ["Sr", "1a", 0.1576, 0, 0.6026], ["Sr", "1a", 0.3724, 0, 0.2242], ["Sr", "1a", 0.7592, 0, 0.4372], ["La", "1a", 0.5974, 0, 0.8372], ["Mn", "1b", 0.0682, 0.5, 0.3152], ["Mn", "1b", 0.2863, 0.5, 0.9112], ["Mn", "1b", 0.4648, 0.5, 0.5287], ["Mn", "1b", 0.6865, 0.5, 0.127], ["Mn", "1b", 0.881, 0.5, 0.7186], ["O", "1a", 0.0406, 0, 0.3022], ["O", "1a", 0.3072, 0, 0.8876], ["O", "1a", 0.4556, 0, 0.5564], ["O", "1a", 0.7086, 0, 0.1301], ["O", "1a", 0.8713, 0, 0.72], ["O", "1b", 0.1065, 0.5, 0.7978], ["O", "1b", 0.1674, 0.5, 0.1197], ["O", "1b", 0.275, 0.5, 0.4268], ["O", "1b", 0.4855, 0.5, 1.0034], ["O", "1b", 0.5919, 0.5, 0.3225], ["O", "1b", 0.6395, 0.5, 0.6559], ["O", "1b", 0.8004, 0.5, 0.9311], ["O", "1b", 0.9469, 0.5, 0.5057]], "relaxed_in": "r²SCAN+U (U = 1.7 eV on Mn)", "starting_structure": "a calculated one from the Materials Project"}, "values": {"spontaneous_polarisation_μC_per_cm2": null, "switching_barrier_upper_bound_meV_per_atom": null, "polar_well_depth_upper_bound_meV_per_atom": null, "ideal_switching_field_upper_bound_MV_per_cm": null}, "ground_state": {"method": "r²SCAN+U", "program": "dft", "energy_above_hull_meV_per_atom": 2, "magnetic_order": "antiferromagnetic"}, "notes_on_the_results": {"notes": ["No polarisation is given. It would be the change from a non-polar structure that lies halfway between the crystal and a copy with its whole polarisation reversed. No such structure was found in the crystal's own cell that the atoms could reach by moving directly, without colliding. A non-polar structure that leads to no such copy may still lie nearby. Each atom is taken straight to a nearby place of its kind in the reversed copy, so routes on which a group turns far, and most on which layers slide, aren't tried. Nor are those in which spins turn over, or electrons hop between atoms."]}}